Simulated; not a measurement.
{"formula": "MgRu2Ga2", "space_group": "P4/mbm", "property": "optical response and colour of a metal", "method": {"name": "r²SCAN", "program": "dft", "known_error": "In our tests on 21 metals, its reflectance near 633 nm missed the measured one by 4 percentage points in the median, but by 19 to 28 in copper, TiN and AuAl₂, and in an earlier test by 38 in VN."}, "notes": ["The spectrum is that of independent particles, without local fields or spin–orbit coupling. The free electrons' damping isn't calculated, but taken as 0.1 eV. The transitions between bands are smeared by 0.1 eV, and their lifetimes, which would smooth peaks and dips, are left out.", "A reflectance is a flat surface's at normal incidence, and the colour is that of its mirror reflection in daylight. They and ε are means over polarisations. The film is free-standing and has that mean ε, and the sunlight is AM1.5G. The sphere is far smaller than the wavelength, and a value for a range is a mean over photon energy.", "The lowest plasmon is taken as the first energy at which ε₁ rises through zero with an ε₂ under 2, or under 5 if that zero is sharp. The strongest peak of energy loss can lie far higher. Over 8 eV ε₁ often grazes zero, so the plasmon can be many eV wide, and another zero could have counted. Its energy hasn't been tested against measurement."], "structure": {"cell": {"a": 6.88, "c": 3.17}, "sites": [["Mg", "2a", 0, 0, 0], ["Ru", "4g", 0.1479, 0.6479, 0], ["Ga", "4h", 0.3521, 0.8521, 0.5]], "relaxed_in": "r²SCAN", "starting_structure": "a calculated one from the Alexandria database"}, "values": {"unscreened_plasma_energy_of_free_electrons_eV": 1.82, "polarisation_of_plasmon_and_onset": "none, as they are those of the mean ε", "lowest_plasmon_eV": 19.03, "interband_onset_eV": null, "reflectance_percent": {"450 nm": 43, "550 nm": 53, "633 nm": 60, "650 nm": 59}, "permittivity_at_633_nm": {"ε1": 1.4, "ε2": 26}, "interband_ε2": {"0.5 eV": 15, "0.75 eV": 27, "1 eV": 34, "1.25 eV": 29, "1.5 eV": 29, "2 eV": 25, "3 eV": 9.4, "5 eV": 9.3}, "colour_CIELAB": {"L*": 78, "a*": 3, "b*": 11, "C*": 12}, "sunlight_absorbed_by_an_opaque_piece_percent": 47, "daylight_through_a_10_nm_film_percent": 26, "width_of_hyperbolic_range_eV": 0.0, "absorption_of_a_small_sphere_in_water_um2_per_um3": {"400 to 700 nm": 17, "700 to 1350 nm": 3.6}, "mean_interband_ε2_from_800_to_2500_nm": 28}, "ground_state": {"method": "r²SCAN", "program": "dft", "energy_above_hull_meV_per_atom": 57, "magnetic_order": "none"}, "notes_on_the_results": {"notes": ["The free electrons' plasma energy is 1.82 eV (1.8 across c and 1.9 along c). The mean ε₁ first rises through zero at 0.25 eV, but with an ε₂ of 27 that is too damped to count as a plasmon. The lowest zero that is sharp, or has little loss, is the plasmon at 19.03 eV.", "Up to 8 eV, the mean ε₂ of the transitions between bands has local peaks of 34 at 1.0 eV and 11 at 6.8 eV. It is already over 1 at 0.3 eV, the lowest energy that is looked at, so no onset is given. A clear window, in which it stays under 1 just above the plasmon, is looked for only where the plasmon lies under 5 eV.", "At 633 nm, by axis, ε is −6.3 + 24i across c and 17 + 29i along c. Depending on the polarisation, it reflects 62% across c and 55% along c, a contrast of 7 points.", "The absorption of a small sphere of it in water has no strong, clear peak between 0.5 and 5 eV. The sphere's plasmon needs ε₁ near −3.5 and a small ε₂.", "From 1.73 eV to 2.51 eV, ε₁ is negative for one polarisation and positive for another, and that is the widest of several such stretches. But to count as hyperbolic it has to be larger in size than ε₂ in both, and no such range is 0.05 eV wide. Within that stretch it comes nearest at 2.01 eV, where ε is −7.0 + 22i across c and 11 + 31i along c.", "The remaining notes are on the crystal's structure and ground state.", "The crystal lies 57 meV per atom above another structure of this formula, one from OQMD in space group P4/mbm too but with its atoms arranged differently."]}, "run_times": {"this_property": ["r²SCAN single point with independent-particle optics (10 atoms, 400 k-points, 200-point k-mesh for the optics, 135 bands, k·p interpolation between the k-points): 75 s on 4 vCPUs (Intel Xeon)."]}}